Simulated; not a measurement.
{"formula": "Ba2AuAs2", "space_group": "C2/m", "property": "optical response and colour of a metal", "method": {"name": "r²SCAN+rVV10", "program": "dft", "known_error": "In our tests on 21 metals, its reflectance near 633 nm missed the measured one by 4 percentage points in the median, but by 19 to 28 in copper, TiN and AuAl₂, and in an earlier test by 38 in VN."}, "notes": ["The spectrum is that of independent particles, without local fields or spin–orbit coupling. The free electrons' damping isn't calculated, but taken as 0.1 eV. The transitions between bands are smeared by 0.1 eV, and their lifetimes, which would smooth peaks and dips, are left out.", "A reflectance is a flat surface's at normal incidence, and the colour is that of its mirror reflection in daylight. They and ε are means over polarisations. The film is free-standing and has that mean ε, and the sunlight is AM1.5G. The sphere is far smaller than the wavelength, and a value for a range is a mean over photon energy.", "r²SCAN+rVV10 puts the filled d bands of Au too high, so any transitions from them begin too low, in a true metal by some tenths of an eV."], "caution": "Some of these results are doubtful; see the notes after them.", "values": {"unscreened_plasma_energy_of_free_electrons_eV": null, "polarisation_of_plasmon_and_onset": "none, as they are those of the mean ε", "lowest_plasmon_eV": null, "interband_onset_eV": null, "reflectance_percent": {"450 nm": 41, "550 nm": 39, "633 nm": 40, "650 nm": 40}, "permittivity_at_633_nm": {"ε1": 11, "ε2": 13}, "interband_ε2": {"0.5 eV": 4.7, "0.75 eV": 3.6, "1 eV": 3.2, "1.25 eV": 6.1, "1.5 eV": 10, "2 eV": 13, "3 eV": 11, "5 eV": 7.0}, "colour_CIELAB": {"L*": 69, "a*": 2, "b*": -1, "C*": 2}, "sunlight_absorbed_by_an_opaque_piece_percent": 61, "daylight_through_a_10_nm_film_percent": 33, "width_of_hyperbolic_range_eV": 0.0, "absorption_of_a_small_sphere_in_water_um2_per_um3": {"400 to 700 nm": 13, "700 to 1350 nm": 2.7}, "mean_interband_ε2_from_800_to_2500_nm": 5.3}, "structure": {"cell": {"a": 11.94, "b": 4.526, "c": 11.589, "beta": 110.19}, "sites": [["Ba", "4i", 0.0819, 0, 0.4035], ["Ba", "4i", 0.3031, 0, 0.854], ["Au", "4i", 0.4258, 0, 0.1814], ["As", "4i", 0.0489, 0, 0.9196], ["As", "4i", 0.3409, 0, 0.3586]], "relaxed_in": "r²SCAN+rVV10", "starting_structure": "a calculated one from the Alexandria database"}, "ground_state": {"method": "r²SCAN+rVV10", "program": "dft", "energy_above_hull_meV_per_atom": 54, "magnetic_order": "none"}, "notes_on_the_results": {"notes": ["In this method it is a semimetal, whose few free carriers depend on how the Fermi level is smeared. Their plasma energy comes out about 0.9 eV (1.3 along b, 0.7 at 18° from c and 0.4 at 39° from a), which is too rough to count as a value, and the plasmon gets none either.", "Up to 8 eV, the mean ε₂ of the transitions between bands has a local peak of 13 at 2.0 eV. It is already over 1 at 0.3 eV, the lowest energy that is looked at, so no onset is given.", "At 633 nm, by axis, ε is 8.1 + 9.0i at 53° from a, 12 + 20i at 33° from c and 12 + 9.9i along b. Depending on the polarisation, the reflectance runs from 34 to 50%, a contrast of 16 points.", "The absorption of a small sphere of it in water has no strong, clear peak between 0.5 and 5 eV, but rises to 53 μm² per μm³ by 5 eV. The sphere's plasmon needs ε₁ near −3.5 and a small ε₂.", "From 2.90 eV to 4.18 eV, ε₁ is negative for one polarisation and positive for another, and that is the widest of several such stretches. But to count as hyperbolic it has to be larger in size than ε₂ in both, and no such range is 0.05 eV wide. Within that stretch it comes nearest at 3.92 eV, where ε is −1.5 + 8.3i at 29° from c and 5.7 + 5.7i at 50° from a."]}, "run_times": {"this_property": ["r²SCAN+rVV10 single point with independent-particle optics (10 atoms, 240 k-points, 170 bands, k·p interpolation between the k-points): 70 s on 16 vCPUs (AMD EPYC)."]}}